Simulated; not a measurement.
{"formula": "CaNi4O8", "space_group": "R-3m", "property": "relaxed structure and formation energy", "method": {"name": "r²SCAN+U (U = 2.4 eV on Ni)", "program": "dft", "known_error": "On oxides and halides with a U in our tests, it missed measured formation enthalpies by 0.03 eV per atom and volumes by 1% on average. Its competing phases and elements may have used one too. Put on one zero, their energies agreed within 0.13 meV per atom in nine of ten, but about one magnetic run in fifty ended in another state."}, "notes": ["A learned potential took the relaxation's first steps, and DFT finished it. No distortion of lower symmetry was looked for, except any that an order of spins or orbitals brings, so the crystal may be unstable against one.", "The hull is built from a list of measured and predicted phases of these elements, in the same method. Most of those were relaxed by a learned potential and then loosely by DFT, which in a few left the potential's cell as it was.", "The energies of the metals with a U, and of O₂, F₂ and Cl₂, each have a shift that is fitted to measured formation enthalpies.", "A label such as Ni1 counts that element's sites, in the structure's order.", "The formation energy is relative to fcc Ca, Ni's fitted energy and O₂'s fitted energy.", "Its gap is called direct or indirect in the zone of the magnetic cell, which is twice as large as the crystal's primitive cell and folds its bands.", "In our tests on oxides of divalent Mn or Ni, the gap in r²SCAN with a U was mostly too narrow, by up to 1.8 eV.", "r²SCAN+U can choose the wrong magnetic order, or give one to a crystal that really has none."], "values": {"formation_energy_eV_per_atom": -1.266, "energy_above_hull_meV_per_atom": 24, "band_gap_eV": 0.63, "gap_is_direct": true, "least_direct_gap_eV": 0.63, "density_g_per_cm3": 4.32, "volume_Å3_per_atom": 11.92, "magnetic_order": "antiferromagnetic", "kind_of_order_is_decided_in_this_method": true, "net_moment_μB_per_formula_unit": 0.0, "dimensions_of_bonding": 3, "is_polar": false, "nearest_neighbours_Å": {"Ni–O": 1.87, "Ca–O": 2.36}, "neighbours": {"Ca": "6 O at 2.36 Å", "Ni1": "6 O at 2.01 Å [NiO₆ octahedron, angles 82 to 98°]", "Ni2": "6 O (4 at 1.87 and 2 at 1.89 Å) [NiO₆ octahedron, angles 82 to 98°]", "O1": "3 Ni at 1.89 Å", "O2": "3 Ni (2 at 1.87 and 1 at 2.01 Å) and 1 Ca at 2.36 Å"}, "shortest_distances_of_other_pairs_Å": {"Ni–Ni": 2.83, "Ca–Ni": 3.23}, "lowest_mixture_of_other_formulas": [{"formula": "Ni7O8", "space_group": "Fm-3m", "share_of_atoms": 0.659, "formation_energy_eV_per_atom": -1.166, "structure_is_from": "our own calculations"}, {"formula": "CaO2", "space_group": "C2/c", "share_of_atoms": 0.231, "formation_energy_eV_per_atom": -2.259, "structure_is_from": "OQMD"}, {"formula": "O2", "share_of_atoms": 0.11}], "energy_above_that_mixture_meV_per_atom": 24}, "structure": {"cell": {"a": 5.662, "c": 16.746}, "sites": [["Ca", "3a", 0, 0, 0], ["Ni", "3b", 0, 0, 0.5], ["Ni", "9d", 0.5, 0, 0.5], ["O", "6c", 0, 0, 0.2233], ["O", "18h", 0.1557, 0.8443, 0.1073]], "relaxed_in": "r²SCAN+U (U = 2.4 eV on Ni)", "before_relaxation": {"source": "a calculated one from the Materials Project", "space_group": "R-3m", "cell": {"a": 5.666, "c": 16.666}, "sites": [["Ca", "3a", 0, 0, 0], ["Ni", "3b", 0, 0, 0.5], ["Ni", "9d", 0.5, 0, 0.5], ["O", "6c", 0, 0, 0.2238], ["O", "18h", 0.1572, 0.8428, 0.1074]]}}, "notes_on_the_results": {"notes": ["Through its 6 O, Ca shares edges with 6 Ni, and corners with 6 Ni. Through its 6 O, Ni1 shares edges with 6 Ni, and corners with 6 Ca. Through its 6 O, Ni2 shares edges with 2 Ca and 6 Ni.", "Learned potentials relaxed some other structures of this formula and put them higher, and DFT didn't calculate them. The nearest is in space group C2/m, and is estimated to lie about 65 meV per atom higher.", "The relaxed crystal is itself among the listed phases, one from the Materials Project, and the Materials Project or the COD lists a sample in its space group.", "Occupations of the d shells' natural orbitals, out of 1 for each spin, with U = 2.4 eV on Ni: Ni1, majority 0.99 × 5 and minority 0.98 × 3, 0.17 × 2; Ni2, 1.00, 0.99 × 2, 0.54 × 2 in both spins."]}, "run_times": {"relaxation_and_ground_state": ["r²SCAN+U single point, 12 runs: from 6 s to 35 s (both of those: 13 atoms, 4×4×4 k-mesh, spin-polarised) on 4 vCPUs (AMD EPYC), summing to 3.3 min.", "r²SCAN+U single point, 4 runs (spin-polarised): from 10 s (13 atoms, 400 k-points) to 36 s (26 atoms, 200 k-points) on 16 vCPUs, summing to 78 s.", "r²SCAN+U search for the lowest filling of the orbitals, 2 runs (13 atoms, 16 k-points, spin-polarised, light settings): 9 to 24 s each on 4 vCPUs (AMD EPYC).", "r²SCAN+U relaxation (13 atoms, 5×5×5 k-mesh, spin-polarised, 6 steps): 12 s on 16 vCPUs (AMD EPYC).", "r²SCAN+U single point (13 atoms, 4×4×4 k-mesh, spin-polarised): 1.9 min on 4 vCPUs (AMD EPYC).", "r²SCAN+U single point with band energies, 3 runs (26 atoms, 200 k-points, spin-polarised): from 28 s (bands at 27 k-points) to 63 s (bands at 141 k-points) on 16 vCPUs (AMD EPYC), summing to 2.1 min.", "Together these used 80 vCPU-minutes."]}}